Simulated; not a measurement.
{"formula": "C14H16O3", "space_group": "P2_1/m", "property": "band gap", "method": {"name": "HSE06, without phonons or spin–orbit coupling, but for the values that name the coupling", "program": "dft", "known_error": ""}, "notes": ["Coordinates of k are in the reciprocal axes of the conventional cell."], "structure": {"cell": {"a": 6.44, "b": 6.536, "c": 13.557, "beta": 97.91}, "sites": [["C", "2e", 0.0571, 0.25, 0.1644], ["C", "2e", 0.0753, 0.25, 0.5943], ["C", "2e", 0.0748, 0.25, 0.2735], ["C", "2e", 0.0915, 0.25, 0.495], ["C", "2e", 0.1353, 0.25, 0.761], ["C", "2e", 0.2143, 0.25, 0.0054], ["C", "2e", 0.2613, 0.25, 0.1186], ["C", "2e", 0.6956, 0.25, 0.5668], ["C", "2e", 0.7101, 0.25, 0.4648], ["C", "2e", 0.8826, 0.25, 0.63], ["C", "2e", 0.903, 0.25, 0.4278], ["C", "2e", 0.9044, 0.25, 0.3214], ["C", "4f", 0.3889, 0.0575, 0.1522], ["H", "2e", 0.231, 0.25, 0.315], ["H", "2e", 0.243, 0.25, 0.4692], ["H", "2e", 0.3625, 0.25, 0.9745], ["H", "2e", 0.5469, 0.25, 0.5956], ["H", "2e", 0.5678, 0.25, 0.4116], ["H", "2e", 0.752, 0.25, 0.2754], ["H", "4f", 0.1256, 0.1141, 0.9784], ["H", "4f", 0.1793, 0.1113, 0.8036], ["H", "4f", 0.304, 0.5803, 0.1248], ["H", "4f", 0.4248, 0.0448, 0.2331], ["H", "4f", 0.4634, 0.5641, 0.8789], ["O", "2e", 0.2334, 0.25, 0.6721], ["O", "2e", 0.8854, 0.25, 0.1119], ["O", "2e", 0.9127, 0.25, 0.7308]], "relaxed_in": "r²SCAN+rVV10", "starting_structure": "a measured one from the Crystallography Open Database"}, "values": {"band_gap_eV": 2.83, "gap_type": "indirect", "valence_top_at": "zone-boundary point k = (0, 0, 0.5)", "conduction_bottom_at": "zone-boundary point k = (0.5, 0, −0.5)", "least_direct_gap_eV": 2.87, "least_direct_gap_at": "zone-boundary point k = (0, 0, 0.5)", "band_gap_with_spin_orbit_eV": 2.83}, "ground_state": {"method": "r²SCAN+rVV10", "program": "dft", "energy_above_hull_meV_per_atom": 194, "band_gap_eV": 2.08, "magnetic_order": "none"}, "notes_on_the_results": {"notes": ["Spin–orbit coupling doesn't change the gap in r²SCAN on this structure, and so is taken not to change HSE06's."]}, "run_times": {"this_property": ["HSE06 single point with band energies (66 atoms, 18 k-points, bands at 7 k-points): 38 s on 32 vCPUs (Intel Xeon).", "r²SCAN single point, 2 runs (66 atoms): 4 s (18 k-points) and 23 s (72 k-points) on 16 vCPUs.", "r²SCAN single point with band energies, 2 runs (66 atoms, 18 k-points): 15 s (bands at 27 k-points) and 19 s (bands at 55 k-points) on 16 vCPUs (Intel Xeon).", "r²SCAN+SOC single point with band energies (66 atoms, 18 k-points, with a search for the band edges over many further k-points): 49 s on 16 vCPUs (Intel Xeon).", "Together these used 50 vCPU-minutes.", "Of these, the runs added for a study of the band edges with spin–orbit coupling (methods run: r²SCAN, r²SCAN+SOC) used 29 vCPU-minutes.", "A calculation may also rest on runs that weren't added for it."]}}